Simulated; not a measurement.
{"formula": "EuI3O9", "space_group": "P2_1/c", "property": "effective masses", "method": {"name": "r²SCAN without spin–orbit coupling or phonons, as the bare bands' conductivity masses, averaged over each edge's carriers at 300 K", "program": "The DFT code and BoltzTraP2 26.3.1"}, "notes": ["A carrier's mass is the harmonic mean over directions.", "The distance to the next band is the least at one k-point, among the states within 0.1 eV of the edge.", "A density-of-states mass is that of one band with both spins which would hold as many carriers.", "Spin–orbit coupling on its heavy atoms can change the masses markedly.", "The moments are held in their order, which a real crystal may have lost at 300 K. Another order, even of nearly the same energy, can halve or double a heavy mass.", "Values are capped at 50 mₑ. A heavier mass is only rough, and the interpolation's noise can make it far too light.", "Coordinates of k are in the reciprocal axes of the conventional cell.", "The remaining notes are on the crystal's structure and ground state.", "r²SCAN puts Eu's filled 4f levels too high, which narrows the gap of a compound of divalent Eu or closes it, and its volume can be 5% too small. It also binds trivalent Eu too weakly, by about 0.6 eV for each Eu atom beyond its usual error, in our test against measurement.", "Beside the open 4f shell of trivalent Ce, Eu or Yb, the gap in r²SCAN usually opens at the 4f levels, and was 4 to 8 times too narrow in our tests on five oxides.", "r²SCAN can choose the wrong magnetic order, or give one to a crystal that really has none."], "caution": "Some of these results are doubtful; see the notes after them.", "structure": {"cell": {"a": 8.784, "b": 5.913, "c": 16.7, "beta": 114.64}, "sites": [["Eu", "4e", 0.1385, 0.2295, 0.098], ["I", "4e", 0.0698, 0.1836, 0.3506], ["I", "4e", 0.3587, 0.6419, 0.5221], ["I", "4e", 0.4176, 0.5962, 0.8001], ["O", "4e", 0.0638, 0.0575, 0.702], ["O", "4e", 0.0964, 0.6086, 0.6705], ["O", "4e", 0.0948, 0.088, 0.4594], ["O", "4e", 0.1319, 0.594, 0.4898], ["O", "4e", 0.3347, 0.5941, 0.8833], ["O", "4e", 0.3449, 0.1821, 0.2555], ["O", "4e", 0.3603, 0.0876, 0.9469], ["O", "4e", 0.3662, 0.0061, 0.6323], ["O", "4e", 0.4016, 0.0266, 0.1201]], "relaxed_in": "r²SCAN", "starting_structure": "a calculated one from the Materials Project"}, "values": {"electron_mass_mₑ": "over 50", "electron_masses_by_direction_mₑ": {"along b": 25, "along a": "over 50", "normal to the ab plane": "over 50"}, "electron_density_of_states_mass_mₑ": 11, "effective_density_of_conduction_states_at_300_K_per_cm3": 9.3e+20, "conduction_bottom_at": "zone-boundary point k = (0.5, 0, 0)", "distance_to_the_next_conduction_band_of_its_spin_eV": 0.0, "distance_to_the_conduction_bottom_of_the_other_spin_eV": 3.46, "hole_mass_mₑ": 4.8, "hole_masses_by_direction_mₑ": {"at 14° from a": 2.9, "along b": 6.5, "at 14° from the normal to the ab plane": 8.4}, "hole_density_of_states_mass_mₑ": 2.7, "effective_density_of_valence_states_at_300_K_per_cm3": 1.1e+20, "valence_top_at": "Γ", "distance_to_the_next_valence_band_of_its_spin_eV": 0.0, "distance_to_the_valence_top_of_the_other_spin_eV": 0.05}, "ground_state": {"method": "r²SCAN", "program": "dft", "energy_above_hull_meV_per_atom": 0, "magnetic_order": "ferromagnetic", "kind_of_order_is_decided_in_this_method": false}, "notes_on_the_results": {"notes": ["Electrons, whose edge lies at the zone-boundary point k = (0.5, 0, 0): 25.2 mₑ along b, 90 along a and 400 normal to the ab plane, with a harmonic mean of 56. Their density-of-states mass, that of one band with both spins which would hold as many carriers as all their valleys do, is 11.1 mₑ. At the edge's own wavevector, the next band of its spin lies 0.01 eV higher. Among the states within 0.1 eV of the edge, that vertical distance falls to zero. The other spin's edge lies about 3.46 eV higher.", "The gap of these bands, 0.39 eV, is well under HSE06's, 2.68, so their edges may be other states than the real ones, or have other shapes.", "The remaining notes are on the crystal's structure and ground state.", "Its Eu has a moment of about 6 μB, which marks it as trivalent, or nearly so. The real trivalent ion has no moment in its ground state, since its orbital moment, which is left out here, cancels its spin. r²SCAN also puts its one empty majority-spin 4f level at or just above the Fermi level, which closes any real gap or makes it far too narrow.", "The magnetic order is undecided, since the lowest states are too close to rank with confidence.", "The ground state's band edges weren't searched for again with spin–orbit coupling, so its gap with that may be too wide."], "on_the_method": {"known_error": "We have no test on magnets or on bands as narrow as its electrons' and holes', whose masses depend strongly on the functional, and whose real carriers often hop as small polarons."}}, "run_times": {"this_property": ["r²SCAN single point with band energies, 7 runs (52 atoms, 60 k-points, spin-polarised): from 66 s (bands at 24 k-points) to 5.3 min (bands at 160 k-points) on 16 vCPUs (AMD EPYC), summing to 25 min.", "BoltzTraP2, band interpolation and Boltzmann transport (52 atoms, 32 bands, 164 irreducible k-points): 6 s on 4 vCPUs (Intel Xeon).", "Together these used 6.6 vCPU-hours."]}}